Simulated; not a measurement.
{"formula": "Cs2ScPu3O12", "space_group": "C2/m", "property": "relaxed structure and formation energy", "method": {"name": "r²SCAN+U (U = 1 eV on Pu)", "program": "dft", "known_error": "On 18 oxides and halides of Np and Pu in our tests, each left out of the fit of its elements' energies, it missed measured formation enthalpies by 0.04 eV per atom on average, but, partly against estimated enthalpies, it put some halides 0.05 to 0.27 too low."}, "notes": ["A learned potential took the relaxation's first steps, and DFT finished it. No distortion of lower symmetry was looked for, except any that an order of spins or orbitals brings, so the crystal may be unstable against one.", "The values with spin–orbit coupling rest on a further run, with no atom moved and the spins started along c. All the others leave it out.", "The hull is built from a list of measured and predicted phases of these elements, in the same method. Most of those were relaxed by a learned potential and then loosely by DFT, which in a few left the potential's cell as it was.", "The energies of the metals with a U, and of O₂, F₂ and Cl₂, each have a shift that is fitted to measured formation enthalpies.", "The density takes Pu's mass number as 244.", "A label such as Pu1 counts that element's sites, in the structure's order.", "The formation energy is relative to bcc Cs, hcp Sc (ferromagnetic in r²SCAN, unlike the real metal; the moments lower that metal by about 40 meV per Sc atom), Pu's fitted energy and O₂'s fitted energy.", "Our list of phases has no other structure of this formula, so none was compared.", "The moments on plutonium are the spins alone, without the orbital moment, which opposes the spin and is usually as large or larger. The real moments on plutonium, and their order, may be quite different, or they may vanish.", "Plutonium has no stable isotope, so this crystal is radioactive.", "Its gap is called direct or indirect in the zone of the magnetic cell, which is twice as large as the crystal's primitive cell and folds its bands.", "The formation energy isn't corrected for spin–orbit coupling.", "In our tests on NpO₂ and PuO₂, the gap in r²SCAN+U was 0.9 to 1.4 eV too narrow (against the measured gaps in McCleskey et al., J. Appl. Phys. 113, 013515, 2013).", "With spin–orbit coupling a gap in r²SCAN+U is usually too narrow, so it needn't be nearer the real one than the gap without.", "r²SCAN+U can choose the wrong magnetic order, or give one to a crystal that really has none.", "With a U, an order of the f orbitals can distort a crystal far more than it really does."], "caution": "Some of these results are doubtful; see the notes after them.", "values": {"formation_energy_eV_per_atom": -2.656, "energy_above_hull_meV_per_atom": 62, "band_gap_eV": 1.25, "gap_is_direct": true, "least_direct_gap_eV": 1.25, "density_g_per_cm3": 6.34, "volume_Å3_per_atom": 17.98, "magnetic_order": "antiferromagnetic", "kind_of_order_is_decided_in_this_method": true, "net_moment_μB_per_formula_unit": 0.0, "band_gap_with_spin_orbit_eV": 0.91, "dimensions_of_bonding": 3, "is_polar": false, "nearest_neighbours_Å": {"Pu–O": 1.88, "Sc–O": 2.07, "Cs–O": 3.33}, "neighbours": {"Cs": "13 O at 3.33 to 3.89 Å [3 more O at 4.02 to 4.08 Å]", "Sc": "6 O (4 at 2.07 and 2 at 2.13 Å) [ScO₆ octahedron, angles 87 to 93°]", "Pu1": "6 O (2 at 1.88 and 4 at 2.29 Å, the nearest two 180° apart) [PuO₆ octahedron, uneven bonds]", "Pu2": "6 O (2 at 1.93, 2 at 1.95 and 2 at 2.11 Å) [PuO₆ octahedron]", "O1 and O3": "1 Pu at 1.88 to 1.93 Å, 1 Sc at 2.07 to 2.13 Å and 1 Cs at 3.35 to 3.44 Å", "O2": "2 Pu at 2.11 Å (141° apart) and 2 Cs at 3.33 and 3.52 Å", "O4": "2 Pu at 1.95 and 2.29 Å (136° apart) and 3 Cs (1 at 3.39, 1 at 3.74 and 1 at 3.89 Å)"}, "shortest_distances_of_other_pairs_Å": {"Sc–Pu": 3.73, "Pu–Pu": 3.94}, "lowest_mixture_of_other_formulas": [{"formula": "CsPuO4", "space_group": "P2_1/c", "share_of_atoms": 0.667, "formation_energy_eV_per_atom": -2.352, "structure_is_by_analogy": true}, {"formula": "PuO2", "space_group": "Fm-3m", "share_of_atoms": 0.167, "formation_energy_eV_per_atom": -3.613, "structure_is_from": "the Materials Project"}, {"formula": "Sc2O3", "space_group": "Ia-3", "share_of_atoms": 0.139, "formation_energy_eV_per_atom": -3.946, "structure_is_from": "the Materials Project"}, {"formula": "O2", "share_of_atoms": 0.028}], "energy_above_that_mixture_meV_per_atom": 62}, "structure": {"cell": {"a": 12.872, "b": 7.942, "c": 7.461, "beta": 121.93}, "sites": [["Cs", "4i", 0.3813, 0, 0.6461], ["Sc", "2a", 0, 0, 0], ["Pu", "2c", 0, 0, 0.5], ["Pu", "4e", 0.25, 0.25, 0], ["O", "4i", 0.0666, 0, 0.3288], ["O", "4i", 0.3148, 0, 0.0477], ["O", "8j", 0.1246, 0.1894, 0.0562], ["O", "8j", 0.1376, 0.2059, 0.6994]], "relaxed_in": "r²SCAN+U (U = 1 eV on Pu)", "before_relaxation": {"source": "a calculated one from the Alexandria database", "space_group": "R-3m", "cell": {"a": 7.91, "c": 18.237}, "sites": [["Cs", "6c", 0, 0, 0.3733], ["Sc", "3a", 0, 0, 0], ["Pu", "9d", 0.5, 0, 0.5], ["O", "18h", 0.1263, 0.8737, 0.1907], ["O", "18h", 0.1278, 0.8722, 0.9353]]}}, "notes_on_the_results": {"notes": ["The crystal's relaxation began in space group R-3m with 18 atoms in the primitive cell, and didn't keep that symmetry.", "Through its 6 O, Sc shares corners with 6 Pu. Through its 6 O, each Pu shares corners with 2 Sc and 4 Pu (Pu–O–Pu 136 to 141°). That count leaves out Cs.", "Occupations of the f shells' natural orbitals, out of 1 for each spin, with U = 1 eV on Pu: Pu1, majority 0.99, 0.98, 0.97, 0.59, 0.25, 0.23, 0.09 and minority 0.37, 0.17, 0.16, 0.07, 0.05, 0.03, 0.00; Pu2, majority 0.99, 0.56, 0.55, 0.39, 0.25, 0.23, 0.22 and minority 0.41, 0.39, 0.27, 0.21, 0.19 × 2, 0.00. These 5f orbitals are found without spin–orbit coupling, which would mix them, so the real states are combinations of them.", "The electrons with a U may settle in several states, and this is the lowest that a search found in this cell. The orbitals with a U have less symmetry than the starting structure, and the atoms were free to follow.", "Its band edges weren't searched for again with spin–orbit coupling, so its gap with that may be too wide."]}, "run_times": {"relaxation_and_ground_state": ["The learned potential PET-OMat, first guess at the structure, which DFT may not use (18 atoms): 11 s on 4 vCPUs (Intel Xeon).", "r²SCAN+U single point, 16 runs (18 atoms): from 36 s (3×3×3 k-mesh, spin-polarised, light settings) to 1.8 min (3×3×3 k-mesh, spin-polarised) on 4 vCPUs (Intel Xeon), summing to 17 min.", "r²SCAN+U single point, 15 runs (spin-polarised): from 11 s (18 atoms, 3×3×3 k-mesh, light settings) to 2.2 min (18 atoms, 144 k-points) on 16 vCPUs, summing to 9.3 min.", "r²SCAN+U search for the lowest filling of the orbitals, 3 runs (spin-polarised, light settings): from 33 s (36 atoms, 4 k-points) to 5.8 min (18 atoms, 2×2×2 k-mesh) on 4 vCPUs (Intel Xeon), summing to 12 min.", "r²SCAN+U relaxation, 6 runs (18 atoms): from 2.0 min (60 k-points, spin-polarised, 13 steps) to 3.1 min (5×5×5 k-mesh, 6 steps) on 16 vCPUs, summing to 15 min.", "r²SCAN+U single point with band energies, 3 runs (36 atoms, spin-polarised): from 24 s (15 k-points, bands at 8 k-points) to 2.5 min (72 k-points, bands at 49 k-points) on 16 vCPUs, summing to 4.9 min.", "r²SCAN+U+SOC single point with band energies (36 atoms, 15 k-points, bands at 8 k-points): 8.7 min on 16 vCPUs (Intel Xeon).", "Together these used 12 vCPU-hours."]}}